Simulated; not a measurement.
{"formula": "AgBi2SbO6", "space_group": "R3", "property": "relaxed structure and formation energy", "method": {"name": "r²SCAN", "program": "dft", "known_error": "On oxides and halides in our tests, it missed measured formation enthalpies by 0.07 eV per atom and volumes by 1% on average. Its competing phases and elements may have used any of our builds. Put on one zero, their energies agreed within 0.13 meV per atom in nine of ten, but about one magnetic run in fifty ended in another state."}, "notes": ["A learned potential took the relaxation's first steps, and DFT finished it. No distortion of lower symmetry was looked for, except any that an order of spins or orbitals brings, so the crystal may be unstable against one.", "The values with spin–orbit coupling rest on a further run, with no atom moved. All the others leave it out. In our tests on four compounds of Pb, formation energies lay 0.12 eV per atom below measured enthalpies on average without the coupling, and 0.03 below with it.", "The hull is built from a list of measured and predicted phases of these elements, in the same method. Most of those were relaxed by a learned potential and then loosely by DFT, which in a few left the potential's cell as it was.", "In our tests the cohesive energies of 22 transition metals missed by 0.4 eV per atom on average, and a compound carries its elements' errors in proportion.", "Without spin–orbit coupling, which lowers free atoms of Tl, Pb, Bi and Po, the cohesive energy is too high.", "A label such as Bi1 counts that element's sites, in the structure's order.", "Our list of phases has no other structure of this formula, so none was compared.", "r²SCAN puts Cu's and Ag's filled d levels too high, so such a compound's gap is typically 0.8 to 1.5 eV too narrow, and can close.", "With spin–orbit coupling a gap in r²SCAN is usually too narrow, so it needn't be nearer the real one than the gap without."], "caution": "Some of these results are doubtful; see the notes after them.", "values": {"formation_energy_eV_per_atom": -1.191, "energy_above_hull_meV_per_atom": 71, "cohesive_energy_eV_per_atom": 3.89, "band_gap_eV": 3.0, "gap_is_direct": false, "least_direct_gap_eV": 3.08, "density_g_per_cm3": 8.4, "volume_Å3_per_atom": 14.69, "magnetic_order": "none", "formation_energy_with_spin_orbit_eV_per_atom": -1.089, "band_gap_with_spin_orbit_eV": 2.41, "least_direct_gap_with_spin_orbit_eV": 2.55, "dimensions_of_bonding": 3, "is_polar": true, "nearest_neighbours_Å": {"Sb–O": 1.97, "Ag–O": 2.26, "Bi–O": 2.27}, "neighbours": {"Ag": "6 O (3 at 2.26 and 3 at 2.85 Å) [AgO₆ octahedron, uneven bonds, angles 69 to 117°]", "Bi1": "6 O (3 at 2.27 and 3 at 2.53 Å)", "Bi2": "6 O (3 at 2.36 and 3 at 2.43 Å)", "Sb": "6 O (3 at 1.97 and 3 at 2.05 Å) [SbO₆ octahedron, angles 79 to 99°]", "O1": "1 Sb at 2.05 Å, 1 Ag at 2.26 Å and 2 Bi at 2.27 and 2.43 Å", "O2": "1 Sb at 1.97 Å, 2 Bi at 2.36 and 2.53 Å and 1 Ag at 2.85 Å"}, "shortest_distances_of_other_pairs_Å": {"Bi–Sb": 3.09, "Ag–Bi": 3.51, "Ag–Sb": 3.84}, "lowest_mixture_of_other_formulas": [{"formula": "Bi3SbO7", "space_group": "P-1", "share_of_atoms": 0.44, "formation_energy_eV_per_atom": -1.423, "structure_is_from": "the Materials Project"}, {"formula": "BiSbO4", "space_group": "C2/c", "share_of_atoms": 0.36, "formation_energy_eV_per_atom": -1.516, "structure_is_from": "the Materials Project"}, {"formula": "Ag5BiO4", "space_group": "P2_1/c", "share_of_atoms": 0.2, "formation_energy_eV_per_atom": -0.448, "structure_is_from": "the Materials Project"}], "energy_above_that_mixture_meV_per_atom": 71}, "structure": {"cell": {"a": 5.919, "c": 14.529}, "sites": [["Ag", "3a", 0, 0, 0], ["Bi", "3a", 0, 0, 0.2413], ["Bi", "3a", 0, 0, 0.7535], ["Sb", "3a", 0, 0, 0.4536], ["O", "9b", -0.003, 0.7442, 0.3583], ["O", "9b", 0.0143, 0.4111, 0.1855]], "relaxed_in": "r²SCAN", "before_relaxation": {"source": "a calculated one from the Alexandria database", "space_group": "R3", "cell": {"a": 5.952, "c": 15.151}, "sites": [["Ag", "3a", 0, 0, 0], ["Bi", "3a", 0, 0, 0.2372], ["Bi", "3a", 0, 0, 0.7504], ["Sb", "3a", 0, 0, 0.4449], ["O", "9b", 0.0062, 0.745, 0.3528], ["O", "9b", 0.0193, 0.3989, 0.1758]]}}, "notes_on_the_results": {"notes": ["In a separate calculation of its elastic constants at 0 K, a strain lowered the structure's energy, so it came out mechanically unstable. These values are for it undistorted.", "Through its 6 O, Ag shares a face with 1 Bi, edges with 3 Bi, and corners with 3 Bi and 6 Sb. Through its 6 O, Bi1 shares a face with 1 Sb, edges with 3 Ag, and corners with 6 Bi (Bi–O–Bi 114 to 132°) and 3 Sb. Through its 6 O, Bi2 shares a face with 1 Ag, edges with 3 Sb, and corners with 3 Ag and 6 Bi (Bi–O–Bi 114 to 132°). Through its 6 O, Sb shares a face with 1 Bi, edges with 3 Bi, and corners with 6 Ag and 3 Bi.", "The formation energy is relative to fcc Ag, rhombohedral Bi, rhombohedral Sb and O₂ molecules.", "No moments survive from a start with parallel spins.", "The band gap is indirect, from a point near k = (0.25, 0.05, 0.53) to a point near k = (0.14, 0.43, 1). The least direct gap lies at the zone-boundary point k = (0, 0.5, 1). Here k is in the reciprocal axes of the conventional cell."]}, "run_times": {"relaxation_and_ground_state": ["The learned potential PET-MAD, first guess at the structure, which DFT may not use (10 atoms): 13 s on 4 vCPUs (AMD EPYC).", "r²SCAN single point, 3 runs (10 atoms): from 7 s (50 k-points) to 15 s (320 k-points) on 4 vCPUs (AMD EPYC), summing to 33 s.", "r²SCAN relaxation (10 atoms, 4×4×4 k-mesh, 8 steps): 18 s on 4 vCPUs (AMD EPYC).", "r²SCAN single point with band energies, 3 runs (10 atoms, 4×4×4 k-mesh): from 10 s (bands at 15 k-points) to 18 s (bands at 81 k-points) on 4 vCPUs (AMD EPYC), summing to 41 s.", "r²SCAN+SOC single point with band energies, 2 runs (10 atoms, 50 k-points): 8 s (bands at 12 k-points) and 14 s (with a search for the band edges over many further k-points) on 16 vCPUs (AMD EPYC).", "Together these used 13 vCPU-minutes."]}}